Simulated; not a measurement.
{"formula": "Hf3NbMn4", "space_group": "Pmmm", "property": "magnetic ordering temperature, exchange couplings and magnons", "method": {"name": "r²SCAN linear response, with a classical Monte Carlo", "program": "The DFT code and UppASD 6.0.2"}, "notes": ["The spins are turned slightly, with all the electrons free to relax, and the energy is mapped on E = −Σ J e·e over pairs of unit vectors, so a positive J favours parallel spins.", "The Curie–Weiss temperature is much rougher than an ordering temperature, and can have the wrong sign where couplings compete.", "A coupling's neighbours are the number of such pairs that an atom of its first site has, on average.", "An element's sites are numbered as they come in the structure.", "The values leave out spin–orbit coupling.", "The remaining notes are on the crystal's structure and ground state.", "r²SCAN can give a metal moments that are too large, or that the real one lacks, and can choose the wrong order.", "r²SCAN's large moments on Mn made several metals' volumes over 5% too large in our tests."], "caution": "The crystal's structure or ground state is in some doubt; see the notes after the results.", "values": {"curie_temperature_K": 547, "mean_field_temperature_K": 1010, "curie_weiss_temperature_K": 948, "model_keeps_the_order": true, "magnon_bandwidth_meV": 518, "spin_wave_stiffness_meV_Å2": 594, "exchange_stiffness_pJ_per_m": 11, "mean_spins_with_what_they_induce_μB": {"Mn1": 0.43, "Mn2": 1.94, "Mn3": 1.99}, "chief_couplings": [{"pair": "Mn2–Mn3", "distance_Å": 3.08, "neighbours": 4, "J_meV": 41.4}, {"pair": "Mn2–Mn3", "distance_Å": 4.45, "neighbours": 8, "J_meV": -6.5}, {"pair": "Mn1–Mn1", "distance_Å": 3.21, "neighbours": 2, "J_meV": 0.7}, {"pair": "Mn2–Mn2", "distance_Å": 3.21, "neighbours": 2, "J_meV": 26.3}, {"pair": "Mn2–Mn2", "distance_Å": 4.56, "neighbours": 2, "J_meV": -27.6}, {"pair": "Mn3–Mn3", "distance_Å": 3.21, "neighbours": 2, "J_meV": 54.4}, {"pair": "Mn3–Mn3", "distance_Å": 4.13, "neighbours": 1, "J_meV": 0.6}, {"pair": "Mn3–Mn3", "distance_Å": 5.24, "neighbours": 2, "J_meV": 25.9}, {"pair": "Mn1–Mn3", "distance_Å": 3.36, "neighbours": 4, "J_meV": 9.1}]}, "structure": {"cell": {"a": 3.214, "b": 4.564, "c": 9.069}, "sites": [["Hf", "1a", 0, 0, 0], ["Hf", "2r", 0, 0.5, 0.2359], ["Nb", "1c", 0, 0, 0.5], ["Mn", "1f", 0.5, 0.5, 0], ["Mn", "1h", 0.5, 0.5, 0.5], ["Mn", "2s", 0.5, 0, 0.2721]], "relaxed_in": "r²SCAN", "starting_structure": "a calculated one from the Alexandria database"}, "ground_state": {"method": "r²SCAN", "program": "dft", "energy_above_hull_meV_per_atom": 158, "magnetic_order": "ferrimagnetic", "kind_of_order_is_decided_in_this_method": false}, "notes_on_the_results": {"notes": ["In this calculation it is a metal. The moments on Hf1 (0.46 μB), Hf2 (0.51 μB) and Nb (1.32 μB) count as induced, and not as spins. Induced moments are by Hirshfeld's partitioning. The spins of Mn1 are given the atoms' own moments, by Hirshfeld's partitioning, since the DFT code's figure for the moment that turns with each is much smaller, or of the other sign. The magnons depend on that choice, and are rough.", "All of one atom's couplings add up to: Mn1 +42.0, Mn2 +180, Mn3 +292 meV. The model fades them out between 12 and 24 Å, and each sum is of the faded ones, though the chief couplings are given whole.", "In the model this order is stable against every small turn, so no spiral, canting or other order lies lower.", "Near its ordering temperature its more weakly coupled spins have lost most of their order, which loosens the ties among the rest. So that temperature is from a second Monte Carlo, on a larger sample that is shaped for the stiffness left there. It is only an estimate, and may be the temperature at which the order spreads across one of that sample's layers. Couplings that oppose this order cancel 37% of those that favour it. The Monte Carlo's figure is sensitive to errors in that share.", "The magnons are from linear spin-wave theory without anisotropy. Their stiffness is the geometric mean of three principal values that run from 260 to 920 meV Å². The higher magnons would be broadened by the electrons' spin flips.", "The response is on a k-mesh of 648 points, with a smearing of 0.1 eV.", "A metal's distant couplings converge slowly. In our test on 142 metals of up to 16 atoms, by the force theorem, a k-mesh 1.5 times as fine, with the couplings faded out by 36 Å, changed the mean-field temperature by a median 1%. It changed those stiffnesses and magnon speeds that we would give as values by a median 3%, and one in ten by over 14%, and it reversed the order's stability against small turns in 9 of the metals.", "The remaining notes are on the crystal's structure and ground state.", "The magnetic order is undecided, since the lowest states are too close to rank with confidence."]}, "run_times": {"this_property": ["r²SCAN single point (8 atoms, 126 k-points, spin-polarised, light settings): 21 s on 4 vCPUs (Intel Xeon).", "r²SCAN single point with exchange couplings (8 atoms, 648 k-points, spin-polarised): 27 min on 16 vCPUs (Intel Xeon).", "UppASD, classical Heisenberg Monte Carlo temperature scan with the model's ground state and spin waves (4 spins and 3,492 couplings per cell, supercells of some thousands of spins): 6.8 min on 4 vCPUs (Intel Xeon).", "UppASD, classical Heisenberg Monte Carlo temperature scan on a larger sample (a supercell of some tens of thousands of spins): 10 min on 16 vCPUs (AMD EPYC).", "Together these used 10 vCPU-hours."]}}